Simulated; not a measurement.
{"formula": "Ti2Nb2Ni2C", "space_group": "I-4m2", "property": "magnetic ground state among collinear orders", "method": {"name": "r²SCAN", "program": "dft", "known_error": "On metals with no moment on V to Ni or in an f shell in our tests, it told rightly whether a magnet has a net moment or is an antiferromagnet in 4 of 7, gave moments to 7 of 18 that have no magnetic order, and made weak magnets' moments several times too large. Its competing phases and elements may have used any of our builds. Put on one zero, their energies agreed within 0.13 meV per atom in nine of ten, but about one magnetic run in fifty ended in another state."}, "notes": ["The moments are spins alone, and a site's is that within a sphere whose radius is about 0.4 of its atom's shortest bond.", "A label such as Ti2 counts that element's sites, in the structure's order.", "Plain r²SCAN's moments in the antiferromagnetic metals that we tested were about right where the measured ones are large, but 1 to 2 μB too high where those are about 2 μB or less. Plain r²SCAN also gives moments, small or large, to many metals that have no magnetic order."], "caution": "Some of these results are doubtful; see the notes after them.", "structure": {"cell": {"a": 8.16, "c": 11.458}, "sites": [["Ti", "8g", 0.1878, 0.1878, 0], ["Ti", "8i", 0.2433, 0, 0.3677], ["Nb", "4e", 0, 0, 0.1782], ["Nb", "4f", 0, 0.5, 0.0617], ["Nb", "8h", 0.1809, 0.6809, 0.25], ["Ni", "8i", 0.1597, 0, 0.575], ["Ni", "8i", 0.3395, 0, 0.1623], ["C", "8i", 0.2506, 0, 0.8796]], "relaxed_in": "r²SCAN", "starting_structure": "a calculated one from the Materials Project"}, "values": {"magnetic_order": "antiferromagnetic", "kind_of_order_is_decided_in_this_method": false, "net_moment_μB_per_formula_unit": 0.0, "site_moments_μB": {"Ti2": [0.03, -0.03], "Nb1": [0.19, -0.19], "Ni1": [0.03, -0.03], "Ni2": [0.17, -0.17]}, "list_of_orders": [{"order": "the ground state's order (spins opposed in all of the Ni2–Ni2 pairs at 2.62 Å, half at 2.73 Å and all of the Nb1–Nb1 pairs at 4.08 Å)", "energy_meV_per_magnetic_atom": -2.4}, {"order": "spins opposed in half of the Ni2–Ni2 pairs at 2.62 Å, half at 2.73 Å and all of the Nb1–Nb1 pairs at 4.08 Å", "energy_meV_per_magnetic_atom": -2.0}, {"order": "spins opposed in none of the Ni2–Ni2 pairs at 2.62 Å, none at 2.73 Å and all of the Nb1–Nb1 pairs at 4.08 Å", "energy_meV_per_magnetic_atom": -2.0}, {"order": "parallel spins (0.1 μB on Ni)", "energy_meV_per_magnetic_atom": 0}]}, "ground_state": {"method": "r²SCAN", "program": "dft", "energy_above_hull_meV_per_atom": 8}, "notes_on_the_results": {"notes": ["By their coarse meshes of k-points, the list's energies can be several meV off.", "The magnetic order is undecided, since the lowest states are too close to rank with confidence. One of them has a net moment of 0.5 μB per formula unit, and the values are for another. Spins are opposed in all of the Ni2–Ni2 pairs at 2.62 Å and in half at 2.73 Å. DFT often gives a metal weak moments that the real one lacks, so this one's may not be real.", "This is the lowest state found from nine collinear starts. The list's distances and energies, per magnetic atom, are from rougher runs with fewer k-points, on the structure relaxed from parallel spins. With the full k-points, and relaxed only where that promised a gain, this state lies 2.2 meV per magnetic atom below parallel spins. Relaxing this order promised next to no gain, so its structure is the one to which the parallel start relaxed. The list leaves out further states, from −1.4 up. The atoms that count as magnetic here are 1/4 of the Nb and half of the Ni."]}}